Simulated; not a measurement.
{"formula": "CsLi2(OH)3", "space_group": "P2_1/m", "property": "dielectric response", "method": {"name": "r²SCAN perturbation theory, at 0 K", "program": "dft"}, "notes": ["Harmonic stretches of bonds to H lie several per cent above the real ones.", "Any group that turns in the real crystal, and would add to the static permittivity, is held here in one orientation.", "The indices and the reflectance, at normal incidence, hold well below the gap and above the vibrations, and the polarisability is by Clausius and Mossotti's relation. A single permittivity is a mean over directions, and the single index and the reflectance follow from the mean electronic permittivity. The principal indices are listed lowest first, and the birefringence is their spread.", "Tensors have x along a and y in the plane of a and b, and a Born tensor is that of the atom at its site's listed position, with a row for each direction of the field. An element's sites are numbered in the structure's order.", "The listed frequencies are harmonic, at Γ and transverse, with each degenerate set given once. Stability away from Γ wasn't calculated.", "The remaining notes are on the crystal's structure and ground state.", "The gap in r²SCAN is typically 20 to 30% too narrow, by our tests."], "caution": "The crystal's structure or ground state is in some doubt; see the notes after the results.", "values": {"static_permittivity": 7.92, "electronic_permittivity": 2.55, "ionic_permittivity": 5.37, "refractive_index": 1.6, "principal_refractive_indices": [1.593, 1.6, 1.602], "birefringence": 0.009, "reflectance_below_the_gap": 0.053, "electronic_polarisability_Å3_per_formula_unit": 8.31, "static_permittivity_tensor": [[7.31, 0, 1.09], [0, 7.48, 0], [1.09, 0, 8.97]], "electronic_permittivity_tensor": [[2.54, 0, 0.01], [0, 2.56, 0], [0.01, 0, 2.56]], "born_charges_e": [{"site": "Cs", "mean": 1.29, "tensor": [[1.35, 0, -0.02], [0, 1.3, 0], [-0.01, 0, 1.22]]}, {"site": "Li", "mean": 1.01, "tensor": [[0.97, 0.02, 0.01], [0.03, 1.01, 0.01], [0.01, 0.01, 1.03]]}, {"site": "O1", "mean": -1.42, "tensor": [[-1.26, 0, -0.23], [0, -1.47, 0], [-0.16, 0, -1.54]]}, {"site": "O2", "mean": -1.35, "tensor": [[-1.36, 0, -0.1], [0, -1.45, 0], [-0.17, 0, -1.25]]}, {"site": "O3", "mean": -1.5, "tensor": [[-1.47, 0, 0.03], [0, -1.56, 0], [0.05, 0, -1.47]]}, {"site": "H1", "mean": 0.29, "tensor": [[0.17, 0, 0.15], [0, 0.38, 0], [0.13, 0, 0.32]]}, {"site": "H2", "mean": 0.31, "tensor": [[0.32, 0, 0.11], [0, 0.4, 0], [0.11, 0, 0.2]]}, {"site": "H3", "mean": 0.37, "tensor": [[0.31, 0, 0.05], [0, 0.36, 0], [0.03, 0, 0.45]]}], "infrared_active_frequencies_cm-1": [99, 104, 112, 156, 197, 238, 264, 305, 318, 322, 377, 423, 448, 477, 506, 533, 587, 674, 676, 808, 841, 3680, 3799, 3821], "permittivity_that_each_adds": [0.97, 1.08, 0.89, 0.52, 0.12, 0.04, 0.0, 0.01, 0.13, 0.03, 0.02, 0.58, 0.41, 0.13, 0.01, 0.21, 0.02, 0.03, 0.07, 0.06, 0.02, 0.0, 0.0, 0.0], "other_optical_frequencies_cm-1": [55, 61, 62, 124, 151, 186, 196, 226, 251, 263, 301, 304, 319, 367, 443, 455, 521, 535, 594, 595, 673, 677, 825, 832, 3677, 3798, 3820], "highest_polar_longitudinal_frequency_cm-1": 3822}, "structure": {"cell": {"a": 6.353, "b": 5.291, "c": 6.32, "beta": 106.17}, "sites": [["Cs", "2e", 0.2253, 0.25, 0.3436], ["Li", "4f", 0.3155, 0.5036, 0.8497], ["O", "2e", 0.0906, 0.25, 0.8163], ["O", "2e", 0.5705, 0.25, 0.9022], ["O", "2e", 0.712, 0.25, 0.3818], ["H", "2e", -0.0314, 0.25, 0.878], ["H", "2e", 0.6157, 0.25, 0.7692], ["H", "2e", 0.8409, 0.25, 0.5067]], "relaxed_in": "r²SCAN", "starting_structure": "a measured one from the Crystallography Open Database"}, "ground_state": {"method": "r²SCAN", "program": "dft", "energy_above_hull_meV_per_atom": 0, "magnetic_order": "none"}, "notes_on_the_results": {"notes": ["Of the 5.37 that the ions add to the mean permittivity, 1.08 comes from the vibration at 104 cm⁻¹ (kinetic energy 56% O, 32% Cs and 10% Li), 0.97 from that at 99 cm⁻¹ (54% O, 32% Cs and 12% Li) and 0.89 from that at 112 cm⁻¹ (52% O, 32% Cs and 15% Li). The polar vibrations' mean frequency, weighted by what each adds and taken over inverse squares, is 133 cm⁻¹.", "The lowest optical vibration's kinetic energy is 90% Cs, and the highest one's 94% H.", "The structure's symmetry forbids piezoelectricity.", "The remaining notes are on the crystal's structure and ground state.", "Learned potentials relaxed some other structures of this formula and put them higher, and DFT didn't calculate them, so one may still be lower."], "on_the_method": {"known_error": "In our tests against measurements, in r²SCAN, electronic permittivities of main-group and closed-shell compounds were typically 4% too high (65 crystals), and static ones under 20 were 4% off (85, mostly measured at room temperature), but no tested crystal was molecular or hydrogen-bonded."}}, "run_times": {"this_property": ["r²SCAN DFPT Γ-point phonons, permittivity and Born charges with their ground state (18 atoms, 54 k-points, further k-points of its own for the field's response): 21 s on 16 vCPUs (AMD EPYC)."]}}